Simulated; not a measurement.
{"formula": "Ho2Co3Ge5", "space_group": "C2/c", "property": "relaxed structure and formation energy", "method": {"name": "r²SCAN", "program": "our DFT code", "known_error": "On magnetic metals in our tests, it missed measured formation enthalpies by 0.08 eV per atom and volumes by 2% on average. Its competing phases and elements may have used any of our builds. Put on one zero, their energies agreed within 0.13 meV per atom in nine of ten, but about one magnetic run in fifty ended in another state."}, "notes": ["A learned potential took the relaxation's first steps, and DFT finished it. No distortion of lower symmetry was looked for, except any that an order of spins or orbitals brings, so the crystal may be unstable against one.", "The hull is built from a list of measured and predicted phases of these elements, in the same method. Most of those were relaxed by a learned potential and then loosely by DFT, which in a few left the potential's cell as it was.", "The states at the Fermi level are averaged over about 0.1 eV.", "A label such as Co1 counts that element's sites, in the structure's order.", "The formation energy is relative to hcp Ho (taken without spin, though weak 5d moments would lower that metal by about 20 meV per atom in r²SCAN with 4f frozen), ferromagnetic fcc Co (lower in r²SCAN than its usual form) and diamond Ge.", "Ho is calculated as trivalent, with its 4f electrons held in the core, so their moment and levels are left out. Its PAW file is pslibrary's, regenerated with an added f projector that was set by agreement with VASP.", "Holding 4f in the core leaves false steps in formation energy from one lanthanide to the next. The energy above the hull mostly cancels these steps. r²SCAN puts the magnetic metals Cr, Fe and Co too low in energy beside many of their compounds, so one that has been made can seem unstable, most of all where that element is among its competing phases. In our tests, the formation energies of CoSb, Co₂P, Zr₂Co, HfCo₂, FeGe, FeSi and Cr₃Si lay about 0.1 to 0.2 eV per atom above measured ones, but those of Pt's alloys with Cr or Fe (CrPt₃, FePt, FePt₃ and Fe₃Pt) lay about as far below. A frozen 4f shell overstates the lanthanides' contraction.", "r²SCAN can give a metal moments that are too large, or that the real one lacks, and can choose the wrong order."], "structure": {"cell": {"a": 10.938, "b": 11.692, "c": 5.705, "beta": 119.49}, "sites": [["Ho", "8f", 0.2338, 0.1383, 0.2329], ["Co", "4e", 0, 0.5045, 0.25], ["Co", "8f", 0.0989, 0.1399, 0.6205], ["Ge", "4e", 0, 0.0091, 0.25], ["Ge", "4e", 0, 0.2697, 0.25], ["Ge", "4e", 0, 0.7167, 0.25], ["Ge", "8f", 0.168, 0.4068, 0.1727]], "relaxed_in": "r²SCAN", "before_relaxation": {"source": "a calculated one from the Materials Project", "space_group": "C2/c", "cell": {"a": 11.092, "b": 11.709, "c": 5.731, "beta": 119.1}, "sites": [["Ho", "8f", 0.2301, 0.1373, 0.2338], ["Co", "4e", 0, 0.503, 0.25], ["Co", "8f", 0.101, 0.1412, 0.617], ["Ge", "4e", 0, 0.0065, 0.25], ["Ge", "4e", 0, 0.2738, 0.25], ["Ge", "4e", 0, 0.716, 0.25], ["Ge", "8f", 0.1686, 0.4063, 0.1696]]}}, "values": {"formation_energy_eV_per_atom": -0.534, "energy_above_hull_meV_per_atom": 0, "band_gap_eV": 0.0, "states_at_fermi_level_per_eV_per_atom": 0.41, "unenhanced_sommerfeld_coefficient_mJ_per_K2_per_mol_of_atoms": 0.98, "density_g_per_cm3": 9.1, "volume_Å3_per_atom": 15.88, "magnetic_order_without_4f_moments": "ferromagnetic", "kind_of_order_is_decided_in_this_method": true, "net_moment_without_4f_moments_μB_per_formula_unit": 1.28, "dimensions_of_bonding": 3, "is_polar": false, "nearest_neighbours_Å": {"Co–Ge": 2.29, "Ho–Ge": 2.86}, "neighbours": {"Ho": "10 Ge at 2.86 to 3.20 Å and 5 Co at 3.04 to 3.26 Å", "Co1": "6 Ge at 2.38 to 2.75 Å, 2 Co at 2.85 Å and 2 Ho at 3.26 Å", "Co2": "5 Ge at 2.29 to 2.39 Å, 4 Ho at 3.04 to 3.21 Å and 1 Co at 3.16 Å", "Ge1": "4 Co (2 at 2.35 and 2 at 2.39 Å), 3 Ge (2 at 2.86 and 1 at 3.05 Å) and 4 Ho (2 at 3.01 and 2 at 3.19 Å)", "Ge2": "3 Co (2 at 2.39 and 1 at 2.75 Å), 4 Ge (2 at 2.63 and 2 at 2.86 Å) and 4 Ho (2 at 3.03 and 2 at 3.14 Å) [1 more Ge at 3.05 Å]", "Ge3": "3 Co (2 at 2.30 and 1 at 2.48 Å), 4 Ge (2 at 2.63 and 2 at 2.86 Å) and 4 Ho (2 at 3.01 and 2 at 3.17 Å)", "Ge4": "3 Co (1 at 2.29, 1 at 2.38 and 1 at 2.43 Å), 2 Ge at 2.63 Å and 4 Ho at 2.86 to 3.20 Å"}, "shortest_distances_of_other_pairs_Å": {"Ho–Ho": 3.86}, "lowest_mixture_of_other_formulas": [{"formula": "HoCoGe3", "space_group": "Cmmm", "share_of_atoms": 0.5, "formation_energy_eV_per_atom": -0.5, "structure_is_by_analogy": true}, {"formula": "HoCo2Ge2", "space_group": "I4/mmm", "share_of_atoms": 0.5, "formation_energy_eV_per_atom": -0.559, "structure_is_from": "the Materials Project"}], "energy_above_that_mixture_meV_per_atom": -5}, "notes_on_the_results": {"notes": ["Another structure of this formula, one built by analogy with a form of Ce₂Co₃Ge₅, in space group Ibam, lies 1 meV per atom above the crystal, which counts as a tie, and has nearly the same volume.", "The relaxed crystal is itself among the listed phases, one from the Materials Project, and the Materials Project or the COD lists a sample in its space group."]}, "run_times": {"relaxation_and_ground_state": ["The learned potential PET-OMat, first guess at the structure, which DFT may not use (20 atoms): 9 s on 4 vCPUs (AMD EPYC).", "Our DFT code, r²SCAN single point (20 atoms, 36 k-points, spin-polarised): 32 s on 4 vCPUs (AMD EPYC).", "Our DFT code, r²SCAN single point, 15 runs: from 15 s (20 atoms, 144 k-points, light settings) to 5.2 min (40 atoms, 162 k-points, spin-polarised) on 16 vCPUs, summing to 21 min.", "Our DFT code, r²SCAN relaxation, 3 runs (spin-polarised): from 89 s (20 atoms, 144 k-points, 8 steps) to 3.1 min (40 atoms, 80 k-points, 6 steps) on 16 vCPUs (AMD EPYC), summing to 6.8 min.", "Our DFT code, r²SCAN single point with band energies (20 atoms, 324 k-points, bands at 217 k-points, spin-polarised): 2.2 min on 16 vCPUs (AMD EPYC).", "Together these used 8.1 vCPU-hours."]}}